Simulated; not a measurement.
{"formula": "HfNbTe4", "space_group": "P2/m", "property": "relaxed structure and formation energy", "method": {"name": "r²SCAN+rVV10", "program": "dft", "known_error": "On layered crystals in our tests, it missed measured formation enthalpies by 0.08 eV per atom and volumes by 1.9% on average. Its competing phases and elements may have used any of our builds. Put on one zero, their energies agreed within 0.13 meV per atom in nine of ten, but about one magnetic run in fifty ended in another state."}, "notes": ["A learned potential took the relaxation's first steps, and DFT finished it. No distortion of lower symmetry was looked for, except any that an order of spins or orbitals brings, so the crystal may be unstable against one.", "The values with spin–orbit coupling rest on a further run, with no atom moved and the spins started along c. All the others leave it out.", "The hull is built from a list of measured and predicted phases of these elements, in the same method. Most of those were relaxed by a learned potential and then loosely by DFT, which in a few left the potential's cell as it was.", "In our tests the cohesive energies of 22 transition metals missed by 0.4 eV per atom on average, and a compound carries its elements' errors in proportion.", "The states at the Fermi level are averaged over about 0.1 eV.", "A label such as Te1 counts that element's sites, in the structure's order.", "The formation energy is relative to hcp Hf, bcc Nb and trigonal Te.", "Our list of phases has no other structure of this formula, so none was compared."], "caution": "Some of these results are doubtful; see the notes after them.", "structure": {"cell": {"a": 6.641, "b": 3.818, "c": 6.793, "beta": 89.93}, "sites": [["Hf", "1a", 0, 0, 0], ["Nb", "1e", 0.5, 0.5, 0], ["Te", "2m", 0.3373, 0, 0.7385], ["Te", "2n", 0.1709, 0.5, 0.2646]], "relaxed_in": "r²SCAN+rVV10", "before_relaxation": {"source": "a calculated one from the Alexandria database", "space_group": "P2/m", "cell": {"a": 6.598, "b": 3.81, "c": 7.049, "beta": 90.16}, "sites": [["Hf", "1a", 0, 0, 0], ["Nb", "1e", 0.5, 0.5, 0], ["Te", "2m", 0.3372, 0, 0.7433], ["Te", "2n", 0.1715, 0.5, 0.2599]]}}, "values": {"formation_energy_eV_per_atom": -0.715, "energy_above_hull_meV_per_atom": 48, "cohesive_energy_eV_per_atom": 4.63, "band_gap_eV": 0.0, "states_at_fermi_level_per_eV_per_atom": 0.42, "unenhanced_sommerfeld_coefficient_mJ_per_K2_per_mol_of_atoms": 0.98, "density_g_per_cm3": 7.54, "volume_Å3_per_atom": 28.71, "magnetic_order": "antiferromagnetic", "kind_of_order_is_decided_in_this_method": true, "net_moment_μB_per_formula_unit": 0.0, "formation_energy_with_spin_orbit_eV_per_atom": -0.713, "band_gap_with_spin_orbit_eV": 0.0, "states_at_fermi_level_with_spin_orbit_per_eV_per_atom": 0.37, "dimensions_of_bonding": 2, "is_polar": false, "nearest_neighbours_Å": {"Nb–Te": 2.82, "Hf–Te": 2.86}, "neighbours": {"Hf": "6 Te at 2.86 Å [HfTe₆ octahedron, angles 84 to 96°]", "Nb": "6 Te (4 at 2.82 and 2 at 2.83 Å) [NbTe₆ octahedron, angles 84 to 96°]", "Te1": "2 Nb at 2.82 Å and 1 Hf at 2.86 Å", "Te2": "1 Nb at 2.83 Å and 2 Hf at 2.86 Å"}, "shortest_distances_of_other_pairs_Å": {"Hf–Hf": 3.82, "Nb–Nb": 3.82, "Hf–Nb": 3.83}, "lowest_mixture_of_other_formulas": [{"formula": "HfTe2", "space_group": "P-3m1", "share_of_atoms": 0.5, "formation_energy_eV_per_atom": -0.981, "structure_is_from": "the Materials Project"}, {"formula": "NbTe2", "space_group": "C2/m", "share_of_atoms": 0.5, "formation_energy_eV_per_atom": -0.547, "structure_is_from": "the Materials Project"}], "energy_above_that_mixture_meV_per_atom": 48}, "notes_on_the_results": {"notes": ["Through its 6 Te, Hf shares edges with 2 Hf and 4 Nb. Through its 6 Te, Nb shares edges with 4 Hf and 2 Nb.", "The strongest bonds, judged by their lengths, form layers, and the shortest contact between those is Te–Te at 3.89 Å.", "DFT often gives a metal weak moments that the real one lacks, so this one's may not be real."]}, "run_times": {"relaxation_and_ground_state": ["The learned potential PET-MAD, first guess at the structure, which DFT may not use (6 atoms): 9 s on 4 vCPUs (AMD EPYC).", "r²SCAN+rVV10 single point, 3 runs (6 atoms): from 11 s (180 k-points, light settings) to 47 s (180 k-points, spin-polarised, light settings) on 4 vCPUs (Intel Xeon), summing to 71 s.", "r²SCAN+rVV10 single point, 8 runs (spin-polarised, light settings): from 12 s (6 atoms, 192 k-points) to 30 s (12 atoms, 90 k-points) on 16 vCPUs (Intel Xeon), summing to 2.9 min.", "r²SCAN+rVV10 relaxation, 4 runs (spin-polarised): from 57 s (12 atoms, 256 k-points, 4 steps) to 77 s (6 atoms, 216 k-points, 8 steps) on 16 vCPUs (Intel Xeon), summing to 4.5 min.", "r²SCAN+rVV10 single point with band energies (12 atoms, 256 k-points, bands at 191 k-points, spin-polarised): 1.9 min on 16 vCPUs (Intel Xeon).", "r²SCAN+rVV10 single point with density of states (12 atoms, 50 k-points, 400-point k-mesh for the density of states, spin-polarised): 42 s on 16 vCPUs (Intel Xeon).", "r²SCAN+rVV10+SOC single point with density of states (12 atoms, 50 k-points, 400-point k-mesh for the density of states): 2.1 min on 16 vCPUs (Intel Xeon).", "Together these used 3.3 vCPU-hours."]}}